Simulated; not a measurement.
{"formula": "SrTiPt2Al", "space_group": "I-4m2", "property": "surface energy and work function", "of": {"face": "(1 0 1)", "terminations": ["half a plane of Sr, with Ti at 0.99 Å beneath it as cut", "half a plane of Sr, with Al at 0.99 Å beneath it as cut"]}, "method": {"name": "r²SCAN on a slab", "program": "dft", "known_error": "In our r²SCAN tests, work functions were 0.2 eV too low on average and up to 0.7 (37 faces of 16 crystals), and five elements' mean surface energies within 21% of measurement; compounds' are untested."}, "notes": ["The surface stress is rough: in our test on one face of a metal, it went from 0.8 to 1.9 N/m with the mesh and the thickness.", "The cut leaves half of one plane on each side, and a face that ends in a whole plane can have very different values.", "The cut breaks 15.6 Sr–Pt (3.28 Å), 7.8 Sr–Al (3.56 Å), 7.8 Sr–Ti (3.56 Å), 7.8 Ti–Al (2.97 Å), 3.9 Pt–Al (2.57 Å) and 3.9 Ti–Pt (2.57 Å) bonds per nm², for the two new faces together.", "The slab's two sides differ, so its energy and stress are their means, and any pair of numbers is in the order of the terminations.", "The slab is bare and stoichiometric. A learned potential (PET-OMat) chose its cut and starting positions, from which r²SCAN relaxed it, with its middle held. A reconstruction may have been missed, and no other thickness was tried.", "The values leave out spin–orbit coupling."], "values": {"mean_surface_energy_J_per_m2": 1.37, "work_function_eV": [2.88, 2.8], "mean_tensile_surface_stress_averaged_over_directions_N_per_m": 1.2, "outer_atoms_move_out_from_slab_middle_A": [{"Sr": -0.08}, {"Sr": -0.13}]}, "structure": {"cell": {"a": 4.2, "c": 11.476}, "sites": [["Sr", "2a", 0, 0, 0], ["Ti", "2c", 0, 0.5, 0.25], ["Pt", "4e", 0, 0, 0.3794], ["Al", "2d", 0, 0.5, 0.75]], "relaxed_in": "r²SCAN", "starting_structure": "a calculated one from the Alexandria database", "slab": {"atoms": 40, "thickness_A": 15.8, "surface_cell": {"a": 4.2, "b": 12.22, "gamma": 90.0}}}, "ground_state": {"method": "r²SCAN", "program": "dft", "energy_above_hull_meV_per_atom": 29, "magnetic_order": "none"}, "notes_on_the_results": {"notes": ["Another cut of this face gives 1.39 J/m², as the mean of its two sides."]}, "run_times": {"this_property": ["The learned potential PET-OMat, first guess at the structure, which DFT may not use (5 atoms): 11 s on 4 vCPUs (AMD EPYC).", "The learned potential PET-OMat, screening and relaxations of candidate slabs, 3 runs (at most 112 atoms): from 30 s (1 face) to 86 s (13 faces) on 16 vCPUs, summing to 2.9 min.", "r²SCAN relaxation in a fixed cell, 5 runs (cell with vacuum): from 35 s (15 atoms, 81 k-points, 4 steps) to 2.8 min (40 atoms, 27 k-points, 5 steps) on 16 vCPUs (Intel Xeon), summing to 8.6 min.", "r²SCAN single point, 7 runs: from 40 s (10 atoms, 1,200 k-points) to 3.1 min (30 atoms, 100 k-points, cell with vacuum) on 16 vCPUs, summing to 10 min.", "r²SCAN single point, 3 runs (5 atoms): from 81 s (2,028 k-points) to 2.6 min (2,093 k-points) on 4 vCPUs (Intel Xeon), summing to 5.8 min.", "Together these used 6.1 vCPU-hours.", "These runs were for 5 cuts of its faces together."]}}